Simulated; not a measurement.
{"formula": "MnPd3In", "space_group": "C2/c", "property": "magnetic ground state among collinear orders", "method": {"name": "r²SCAN", "program": "dft", "known_error": "On metals of V to Ni other than oxides and halides in our tests, it told rightly whether a magnet has a net moment or is an antiferromagnet in 82 of 96, made strong magnets' net moments 14% too large on average, and gave moments to 13 of 22 that have no magnetic order. Its competing phases and elements may have used any of our builds. Put on one zero, their energies agreed within 0.13 meV per atom in nine of ten, but about one magnetic run in fifty ended in another state."}, "notes": ["The moments are spins alone, and a site's is that within a sphere whose radius is about 0.4 of its atom's shortest bond.", "A label such as Pd3 counts that element's sites, in the structure's order.", "Plain r²SCAN's moments in the antiferromagnetic metals that we tested were about right where the measured ones are large, but 1 to 2 μB too high where those are about 2 μB or less. Plain r²SCAN also gives moments, small or large, to many metals that have no magnetic order."], "caution": "Some of these results are doubtful; see the notes after them.", "values": {"magnetic_order": "antiferromagnetic", "kind_of_order_is_decided_in_this_method": true, "net_moment_μB_per_formula_unit": 0.0, "site_moments_μB": {"Mn": [4.17, -4.17], "Pd3": [0.03, -0.03]}, "list_of_orders": [{"order": "the ground state's order (spins opposed in none of the Mn–Mn pairs at 4.32 Å, all at 4.68 Å and half at 4.87 Å)", "energy_meV_per_magnetic_atom": -18.8}, {"order": "spins opposed in none of the Mn–Mn pairs at 4.32 Å, none at 4.68 Å and all at 4.87 Å", "energy_meV_per_magnetic_atom": -4.2}, {"order": "parallel spins", "energy_meV_per_magnetic_atom": 0}, {"order": "spins opposed in half of the Mn–Mn pairs at 4.32 Å, half at 4.68 Å and none at 4.87 Å", "energy_meV_per_magnetic_atom": 0.3}, {"order": "spins opposed in all of the Mn–Mn pairs at 4.32 Å, all at 4.68 Å and half at 4.87 Å", "energy_meV_per_magnetic_atom": 6.0}]}, "structure": {"cell": {"a": 4.68, "b": 14.834, "c": 4.683, "beta": 101.9}, "sites": [["Mn", "4e", 0, 0.1423, 0.25], ["Pd", "4e", 0, 0.5541, 0.25], ["Pd", "4e", 0, 0.75, 0.25], ["Pd", "4e", 0, 0.9468, 0.25], ["In", "4e", 0, 0.3533, 0.25]], "relaxed_in": "r²SCAN", "starting_structure": "a calculated one from the Alexandria database"}, "ground_state": {"method": "r²SCAN", "program": "dft", "energy_above_hull_meV_per_atom": 45}, "notes_on_the_results": {"notes": ["By their coarse meshes of k-points, the list's energies can be several meV off.", "Spins are parallel out to 4.35 Å, and opposed in all of the Mn–Mn pairs at 4.68 Å and in 3/4 at 4.83 Å.", "This is the lowest state found from nine collinear starts. The list's distances and energies, per Mn, are from rougher runs with fewer k-points, on the structure relaxed from parallel spins. With the two compared states relaxed and with the full k-points, this state lies 26 meV per Mn below parallel spins. The list leaves out further states, from +6.4 up.", "In its magnetic order, a distortion strains the crystal by up to 0.3%, which is averaged out in the structure that is given."]}}